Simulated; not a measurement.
{"formula": "Sr3Cu2Cd2Sb4", "space_group": "P-3m1", "property": "effective masses", "method": {"name": "r²SCAN+rVV10 without spin–orbit coupling or phonons, as the bare bands' conductivity masses, averaged over each edge's carriers at 300 K", "program": "The DFT code and BoltzTraP2 26.3.1", "known_error": "In our tests against HSE06 with spin–orbit coupling, r²SCAN's mean masses were 8% off for the electrons of 12 semiconductors and 13% off for the holes of nine, which were mostly too light."}, "notes": ["A carrier's mass is the harmonic mean over directions.", "The distance to the next band is the least at one k-point, among the states within 0.1 eV of the edge.", "Spin–orbit coupling on its heavy atoms can change the masses markedly.", "Spin–orbit coupling splits a degenerate valence top, and can make the holes' density-of-states mass lighter.", "The remaining notes are on the crystal's structure and ground state.", "With spin–orbit coupling a gap in r²SCAN+rVV10 is usually too narrow, so it needn't be nearer the real one than the gap without."], "caution": "Some of these results are doubtful; see the notes after them.", "structure": {"cell": {"a": 4.589, "c": 16.632}, "sites": [["Sr", "1a", 0, 0, 0], ["Sr", "2c", 0, 0, 0.2605], ["Cu", "2d", "1/3", "2/3", 0.1317], ["Cd", "2d", "1/3", "2/3", 0.5598], ["Sb", "2d", "1/3", "2/3", 0.3804], ["Sb", "2d", "1/3", "2/3", 0.8698]], "relaxed_in": "r²SCAN+rVV10", "starting_structure": "a calculated one from the Alexandria database"}, "values": {"electron_mass_mₑ": 0.61, "electron_masses_by_direction_mₑ": {"in the ab plane": 0.44, "along c": 2.7}, "electron_density_of_states_mass_mₑ": 1.9, "effective_density_of_conduction_states_at_300_K_per_cm3": 6.7e+19, "conduction_bottom_at": "L", "distance_to_the_next_conduction_band_eV": 0.08, "hole_mass_mₑ": 0.21, "hole_masses_by_direction_mₑ": {"in the ab plane": 0.15, "along c": 0.87}, "hole_density_of_states_mass_mₑ": 0.41, "effective_density_of_valence_states_at_300_K_per_cm3": 6.6e+18, "valence_top_at": "Γ", "distance_to_the_next_valence_band_eV": 0.0}, "ground_state": {"method": "r²SCAN+rVV10", "program": "dft", "energy_above_hull_meV_per_atom": 12, "magnetic_order": "none"}, "notes_on_the_results": {"notes": ["Two bands meet at the valence top, to within 5 meV.", "HSE06 puts the conduction bottom at M, so the electrons' masses may differ from these.", "The remaining notes are on the crystal's structure and ground state.", "In r²SCAN+rVV10, a gap as narrow as this crystal's is often half the real one, or less."]}, "run_times": {"this_property": ["r²SCAN+rVV10 single point with band energies (11 atoms, 98 k-points, bands at 27 k-points): 31 s on 4 vCPUs (Intel Xeon).", "r²SCAN+rVV10 single point with band energies, 5 runs (11 atoms, 98 k-points): from 24 s (bands at 165 k-points) to 45 s (bands at 320 k-points) on 16 vCPUs (Intel Xeon), summing to 2.5 min.", "BoltzTraP2, band interpolation and Boltzmann transport (11 atoms, 7 bands, 655 irreducible k-points): 17 s on 4 vCPUs (AMD EPYC).", "Together these used 43 vCPU-minutes."]}}